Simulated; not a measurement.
{"formula": "GdPdAuSi2", "space_group": "I-4m2", "property": "plasma frequency and Fermi velocity", "method": {"name": "r²SCAN", "program": "The DFT code and BoltzTraP2 26.3.1", "known_error": "In our tests on 28 metals, its plasma frequencies missed the measured ones by 13% in the median and were mostly too high, most of all in the magnets Fe and FeSn, at 1.7 and 2.6 times the measured."}, "notes": ["BoltzTraP2 interpolated the bands from 845 irreducible k-points. The sums over the Fermi surface are at 300 K, without spin–orbit coupling, averaged over magnetic domains. The plasma frequency is Drude's, unscreened. All electrons are taken to have one mean free path λ, which isn't calculated. Correlations that make electrons heavier are left out.", "These are the figures of the magnetic order that is given, and can change much with that order.", "The remaining notes are on the crystal's structure and ground state.", "r²SCAN can choose the wrong magnetic order in a metal."], "structure": {"cell": {"a": 4.19, "c": 10.129}, "sites": [["Gd", "2a", 0, 0, 0], ["Pd", "2c", 0, 0.5, 0.25], ["Au", "2d", 0, 0.5, 0.75], ["Si", "4e", 0, 0, 0.386]], "relaxed_in": "r²SCAN", "starting_structure": "a calculated one from the Open Quantum Materials Database"}, "values": {"plasma_frequency_eV": 4.81, "rms_fermi_velocity_1e5_m_per_s": 7.08, "resistivity_times_mean_free_path_1e-16_ohm_m2": 15.9, "lowest_plasma_frequency_eV": 4.25, "highest_plasma_frequency_eV": 5.76, "resistivity_times_mean_free_path_along_best_axis_1e-16_ohm_m2": 11.5, "resistivity_times_mean_free_path_along_worst_axis_1e-16_ohm_m2": 19.6}, "ground_state": {"method": "r²SCAN", "program": "dft", "energy_above_hull_meV_per_atom": 0, "magnetic_order": "antiferromagnetic"}, "notes_on_the_results": {"notes": ["The plasma frequency is 4.25 eV in the ab plane and 5.76 along c, with a root mean square of 4.81. On their own k-mesh, these sums have 0.31 states per eV and atom at the Fermi level.", "The resistivity times λ is 19.6 × 10⁻¹⁶ Ω m² in the ab plane and 11.5 along c, with a harmonic mean of 15.9."]}, "run_times": {"this_property": ["r²SCAN single point with band energies, 6 runs (10 atoms, 576 k-points, spin-polarised): from 32 s (bands at 314 k-points) to 1.7 min (bands at 422 k-points) on 16 vCPUs, summing to 6.8 min.", "BoltzTraP2, band interpolation and Boltzmann transport, 3 runs (10 atoms, 10 bands): from 14 s (314 irreducible k-points) to 17 s (845 irreducible k-points) on 4 vCPUs (AMD EPYC), summing to 47 s.", "Together these used 1.9 vCPU-hours."]}}